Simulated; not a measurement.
{"formula": "KCe2Se4", "space_group": "Imma", "property": "electric field gradients and quadrupole couplings", "method": {"name": "r²SCAN+rVV10", "program": "dft", "known_error": "In our tests on 74 crystals, none a known magnet or with a U, 83 quadrupole couplings lay typically 10% from the measured ones, but small ones can be far off, and in four salts with nearly degenerate d orbitals Fe's Mössbauer splittings were mostly 1.6 to 3 times too large."}, "notes": ["The gradients are for atoms at rest. Vzz is the tensor's principal value of largest size. A coupling is the size of eQVzz/h, for the isotope's tabulated quadrupole moment Q (Stone, IAEA, INDC(NDS)-0833, 2021). A site's number counts its element's sites in the structure's order.", "Spin–orbit coupling is left out, which can move the gradients at and beside Ce. In our tests it moved some heavy elements' by next to nothing, and Bi's in Bi₂Se₃ by over half.", "The gradients are those of the magnetic state, whose order, uneven filling of the orbitals or slight distortion can give a site a gradient or an asymmetry that the structure's symmetry forbids. Where it makes a site's atoms differ, the largest is given. An NQR line leaves out the hyperfine field of that order, which would split it.", "The remaining notes are on the crystal's structure and ground state.", "r²SCAN leaves the 4f electron of trivalent Ce at the Fermi level, which can make an insulator a metal. A partly filled 4f shell has several states in r²SCAN, and a calculation can end in one that is up to 0.1 eV per atom above the lowest.", "r²SCAN+rVV10 can give a metal moments that are too large, or that the real one lacks, and can choose the wrong order."], "caution": "Some of these results are doubtful; see the notes after them.", "values": {"sites": {"K": {"Vzz_1e21_V_per_m2": 0.54, "asymmetry": 0.19, "Vzz_axis": "at 75° to its shortest bond (to Se)", "isotope": "39K", "quadrupole_coupling_size_MHz": 0.79, "highest_NQR_line_MHz": 0.397}, "Ce1": {"Vzz_1e21_V_per_m2": null}, "Ce2": {"Vzz_1e21_V_per_m2": null}, "Se1": {"Vzz_1e21_V_per_m2": -1.73, "asymmetry": 0.11}, "Se2": {"Vzz_1e21_V_per_m2": -1.34, "asymmetry": 0.11}}}, "structure": {"cell": {"a": 8.654, "b": 8.737, "c": 12.256}, "sites": [["K", "4c", 0.25, 0.25, 0.25], ["Ce", "4a", 0, 0, 0], ["Ce", "4d", 0.25, 0.25, 0.75], ["Se", "8h", 0, 0.0242, 0.7631], ["Se", "8i", 0.2211, 0.25, 0.9877]], "relaxed_in": "r²SCAN+rVV10", "starting_structure": "a calculated one from the Alexandria database"}, "ground_state": {"method": "r²SCAN+rVV10", "program": "dft", "energy_above_hull_meV_per_atom": 96, "magnetic_order": "ferromagnetic", "kind_of_order_is_decided_in_this_method": false}, "notes_on_the_results": {"notes": ["In 10²¹ V/m², Vzz comes out as −6.72 (asymmetry 0.08) at Ce1 and −5.19 (asymmetry 0.06) at Ce2. That isn't given as a value, since the f shell may be partly filled, and this calculation can't be relied on for which of its orbitals are filled.", "At Se1 and Se2, a coarser mesh of k-points may change the gradient by up to a quarter, or by 0.04 × 10²¹ V/m² where it is small.", "The remaining notes are on the crystal's structure and ground state.", "The magnetic order is undecided, since the lowest states are too close to rank with confidence."]}, "run_times": {"this_property": ["r²SCAN+rVV10 single point with electric field gradients, 2 runs (14 atoms, spin-polarised): 3.3 min (192 k-points) and 3.5 min (432 k-points) on 16 vCPUs."]}}